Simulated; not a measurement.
{"formula": "K6HgF8", "space_group": "R-3", "property": "relaxed structure and formation energy", "method": {"name": "r²SCAN", "program": "dft", "known_error": "On oxides and halides in our tests, it missed measured formation enthalpies by 0.07 eV per atom and volumes by 1% on average. Its competing phases and elements may have used any of our builds. Put on one zero, their energies agreed within 0.13 meV per atom in nine of ten, but about one magnetic run in fifty ended in another state."}, "notes": ["A learned potential took the relaxation's first steps, and DFT finished it. No distortion of lower symmetry was looked for, except any that an order of spins or orbitals brings, so the crystal may be unstable against one.", "The values with spin–orbit coupling rest on a further run, with no atom moved. All the others leave it out.", "The hull is built from a list of measured and predicted phases of these elements, in the same method. Most of those were relaxed by a learned potential and then loosely by DFT, which in a few left the potential's cell as it was.", "A label such as F1 counts that element's sites, in the structure's order.", "The formation energy is relative to bcc K, solid Hg and F₂ molecules.", "Our list of phases has no other structure of this formula, so none was compared.", "The gap of a halide in r²SCAN is typically 25 to 35% too narrow, by our tests."], "structure": {"cell": {"a": 7.698, "c": 15.709}, "sites": [["K", "18f", 0.0182, 0.4072, 0.9174], ["Hg", "3a", 0, 0, 0], ["F", "6c", 0, 0, 0.3395], ["F", "18f", 0.01, 0.2522, 0.0846]], "relaxed_in": "r²SCAN", "before_relaxation": {"source": "a calculated one from the Alexandria database", "space_group": "R-3", "cell": {"a": 7.858, "c": 16.036}, "sites": [["K", "18f", 0.0207, 0.4074, 0.9171], ["Hg", "3a", 0, 0, 0], ["F", "6c", 0, 0, 0.3375], ["F", "18f", 0.0127, 0.2521, 0.0852]]}}, "values": {"formation_energy_eV_per_atom": -2.651, "energy_above_hull_meV_per_atom": 36, "cohesive_energy_eV_per_atom": 3.49, "band_gap_eV": 4.02, "gap_is_direct": false, "least_direct_gap_eV": 4.06, "density_g_per_cm3": 3.63, "volume_Å3_per_atom": 17.92, "magnetic_order": "none", "formation_energy_with_spin_orbit_eV_per_atom": -2.647, "band_gap_with_spin_orbit_eV": 3.93, "least_direct_gap_with_spin_orbit_eV": 3.95, "dimensions_of_bonding": 3, "is_polar": false, "nearest_neighbours_Å": {"Hg–F": 2.32, "K–F": 2.64}, "neighbours": {"K": "7 F at 2.64 to 2.87 Å", "Hg": "6 F at 2.32 Å [HgF₆ octahedron]", "F1": "6 K (3 at 2.64 and 3 at 2.75 Å)", "F2": "1 Hg at 2.32 Å and 5 K at 2.65 to 2.87 Å"}, "shortest_distances_of_other_pairs_Å": {"K–K": 3.04, "K–Hg": 3.33}, "lowest_mixture_of_other_formulas": [{"formula": "KF", "space_group": "Fm-3m", "share_of_atoms": 0.533, "formation_energy_eV_per_atom": -2.929, "structure_is_from": "the Materials Project"}, {"formula": "K2HgF4", "space_group": "Pbam", "share_of_atoms": 0.467, "formation_energy_eV_per_atom": -2.409, "structure_is_by_analogy": true}], "energy_above_that_mixture_meV_per_atom": 36}, "notes_on_the_results": {"notes": ["The relaxed crystal is itself among the listed phases, one from Alexandria.", "No moments survive from a start with parallel spins.", "The band gap is indirect, from the zone-boundary point k = (0.5, 0, 0.5) to Γ. The least direct gap lies at Γ. Here k is in the reciprocal axes of the conventional cell."]}, "run_times": {"relaxation_and_ground_state": ["The learned potential PET-MAD, first guess at the structure, which DFT may not use (15 atoms): 17 s on 4 vCPUs (AMD EPYC).", "r²SCAN single point, 3 runs (15 atoms): from 8 s (3×3×3 k-mesh) to 32 s (162 k-points) on 4 vCPUs (Intel Xeon), summing to 61 s.", "r²SCAN relaxation (15 atoms, 50 k-points, 5 steps): 11 s on 16 vCPUs (Intel Xeon).", "r²SCAN single point with band energies, 2 runs (15 atoms, 50 k-points): 12 s (bands at 10 k-points) and 24 s (bands at 41 k-points) on 4 vCPUs (Intel Xeon).", "r²SCAN+SOC single point with band energies (15 atoms, 3×3×3 k-mesh, bands at 10 k-points): 12 s on 16 vCPUs (Intel Xeon).", "Together these used 14 vCPU-minutes."]}}